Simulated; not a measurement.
{"property": "hyperfine couplings of a paramagnetic defect, as ESR and ENDOR would see them", "host": "α-Al₂O₃", "formula": "Al2O3", "defect": "a vacancy of Al next to an interstitial H", "symbol": "v_Al–H_i", "charge": -1, "spin_S": "1/2", "method": "Every coupling is calculated by DFT, and not measured, in the plane-wave PAW program VASP 6.6.1 (a patched build), with the tensors as in Szász, Hornos, Marsman and Gali (Phys. Rev. B 88, 075202). Each is under its method's name: the screened hybrid HSE06; DD-PBE0, an unscreened hybrid with a share of 1/ε∞ = 0.322 of exact exchange (with ε∞ from r²SCAN in our DFT code); the meta-GGA r²SCAN; or the GGA PBEsol. With less exact exchange a trapped carrier tends to spread further. The cell has 190 sites, on r²SCAN's lattice from our DFT code, with the Γ point alone, a cutoff of 400 eV and the PAW files Al_GW, H and O. The starting structure and the spin came from an earlier search over sites, shapes and spins, in r²SCAN and HSE06 in our DFT code. HSE06 relaxed it at that spin, aiming at forces under 0.05 eV/Å. Each method was then made self-consistent at that one structure and spin, from HSE06's orbitals. The contact term includes VASP's perturbative term for the core's polarisation at O, which VASP finds with a GGA's potential in every method. It leaves out the frozen core's polarisation at Al. The calculation is scalar-relativistic, with no spin–orbit coupling, and so has no g shift and no orbital term. It has no vibrations either. Nuclear spins, moments and abundances are from EasySpin's table, after Stone (IAEA INDC(NDS)-0658 and 0650).", "lab_check": "For nuclei other than transition-metal guests' own, the method passed its check against 73 measured couplings of 45 centres: HSE06's median error in a coupling's size was 7%, with 65 within 30%. DD-PBE0's was 7%, r²SCAN's 10% and PBEsol's 19%. HSE06's median error in 16 measured quadrupole couplings' sizes was 8%, and 58 of 71 centres had the point group of their source's model. Signs weren't checked, and many of the measured values were read from abstracts or from others' tables. Another 8 measured centres have no finished calculation.", "known_error": "In tests in HSE06 on a few centres, the largest coupling of the atom with the most spin changed by up to 7% in a cell twice as large (5 centres, in SiC, AlN, Si₃N₄ and HfO₂), by up to 3% with a higher cutoff and finer grids (9 centres), and by under 1% when relaxed further (10). In the first two of those tests, weaker couplings changed by up to 11% and 6%. All of those were at the Γ point. For five more centres in smaller cells of InGaZnO₄, In₂O₃ and ZnO, three of them at a mean-value point, the higher cutoff and finer grids changed none by over 4%. In narrower gaps the spin reaches further, and the errors are larger: for Se⁺ in Si, in PBEsol, 512 sites on a mesh changed the nearest Si's coupling by about 20%, and a weaker one by over a factor of two. Each PAW file was tested on a few small radicals or free ions, against all-electron X2C in PySCF in the same functional, with the coupling's operator by our own code. Each isotope below has VASP's error in a for the worst test with s-like spin, and for the worst with pure p or d spin, whose a comes from polarisation alone, where there was such a test. Those errors are percentages of the all-electron HSE06 value, and a positive one lies on the side away from zero. With p or d spin, much of r²SCAN's and PBEsol's difference from HSE06 in a is this error in the core's treatment, so b and the atoms' spins compare the functionals more fairly. The field gradients weren't tested in that way. Quadrupole couplings of B, Zn, Ga, Ge and In may be somewhat off. Searching 61 defects again, with three times the random moves, found a lower state at 7 of their 183 stable charges (4%).", "definitions": "Couplings are for H = S·A·I, with the state's whole spin S, and include the sign of the isotope's magnetic moment. The isotropic part a is the contact term. The axial part b is half of the dipolar principal value of largest size, so an axial tensor has a + 2b along its axis and a − b across it. At g = 2, 28.0 MHz splits a line by 1 mT. Vzz is the electric field gradient's principal value of largest size, and η is |Vxx − Vyy|/|Vzz|. In the methods other than HSE06, b and Vzz are from the principal values whose axes lie nearest to HSE06's. An atom's spin is the net spin, in electrons, of all the space that is nearer to it than to any other atom, so a vacancy's is shared among its neighbours. The parts by angular momentum are those within its PAW sphere, which misses much of a diffuse orbital and can take in some of a neighbour's. Places are in Å from the defect's middle. They and the axes are in the Cartesian frame of the primitive cell below. A small v is a vacancy.", "notes": ["The quadrupole coupling of Al may be somewhat too small, through its PAW file."], "structure_in_HSE06": {"in_words": "One H lies between the sites, with 1 O at 0.98 Å. A 6-fold site of Al is empty, 1.04 Å from the H.", "atoms_as_element_x_y_z_spin": ["H -0.12 -0.36 0.36 0.00", "O -0.78 -1.07 0.50 0.00", "O 1.83 0.21 0.54 0.02", "O -0.72 2.05 0.51 0.77", "O -1.43 0.37 -1.77 0.01", "O 0.88 -0.98 -1.79 0.00", "O 0.89 1.70 -1.80 0.01", "Al 0.16 -2.44 1.36 0.00", "Al 0.12 0.36 -2.81 0.00", "Al -2.21 -0.95 -0.89 0.00"]}, "spin_on_all_atoms_by_element": {"HSE06": {"Al": -0.01, "H": 0.0, "O": 1.01}, "DD-PBE0": {"Al": -0.01, "H": 0.01, "O": 1.01}, "r²SCAN": {"Al": -0.01, "H": 0.0, "O": 1.01}, "PBEsol": {"Al": 0.0, "H": 0.0, "O": 1.0}}, "isotopes": {"¹H": {"I": "1/2", "γ/2π_MHz/T": 42.577, "natural_abundance_percent": 99.9885, "tests_on_radicals": {"with s-like spin": {"all_electron_a_in_HSE06_MHz": 1440, "VASP's_error_percent": {"HSE06": 0, "r²SCAN": 1, "PBEsol": 0}}}}, "¹⁷O": {"I": "5/2", "γ/2π_MHz/T": -5.774, "Q_barn": -0.0256, "natural_abundance_percent": 0.038, "tests_on_radicals": {"with s-like spin": {"all_electron_a_in_HSE06_MHz": -275, "VASP's_error_percent": {"HSE06": 3, "r²SCAN": 15, "PBEsol": 6}}, "with pure p spin": {"all_electron_a_in_HSE06_MHz": -58.8, "VASP's_error_percent": {"HSE06": 5, "r²SCAN": 69, "PBEsol": 19}}, "VASP's_error_in_b_in_HSE06_percent": 2}}, "²⁷Al": {"I": "5/2", "γ/2π_MHz/T": 11.103, "Q_barn": 0.1466, "natural_abundance_percent": 100.0, "tests_on_radicals": {"with s-like spin": {"all_electron_a_in_HSE06_MHz": 640, "VASP's_error_percent": {"HSE06": -1, "r²SCAN": -5, "PBEsol": 0}}, "with pure p spin": {"all_electron_a_in_HSE06_MHz": -118, "VASP's_error_percent": {"HSE06": 4, "r²SCAN": 11, "PBEsol": -4}}, "VASP's_error_in_b_in_HSE06_percent": 0}}}, "about_the_shells": "No symmetry was imposed on the runs. The approximate point group has those of the crystal's operations that keep the nearby atoms within 0.07 Å (0.2 Å in a flexible network, if its bonds match), and the main spins and their couplings within 15%, in HSE06 or on a mesh if one was run. Spins and tensors are averaged over it, since the supercell and its k-point often have less symmetry than the defect. Where they split like nuclei by more than that, the group found is too low. A shell is the nuclei of one element that lie about as far from the defect's middle and whose principal values match within about 5% of the largest, by symmetry or by chance. Its values are their mean, and its place, neighbours and axis are those of one of them. Only the defect's own atoms, those with the most spin and the most strongly coupled are given, and none that lies nearly as close to the defect's image in the next cell. The values are for one frozen structure, whose spin can be gathered on fewer atoms than ESR finds. A real centre that hops or tunnels between like distortions shows their average, and one on another of the host's sites may differ.", "approximate_point_group": "C1", "shells": [{"nucleus": "¹H", "count": 1, "role": "the defect's own", "place_Å": "-0.12 -0.36 0.36", "from_the_nearest_atom_with_the_most_spin_Å": 2.49, "neighbours": "1 O at 0.98 Å", "spin_on_each_atom": {"HSE06": 0.004, "DD-PBE0": 0.005, "r²SCAN": 0.002, "PBEsol": 0.003}, "isotropic_a_MHz": {"HSE06": -0.18, "DD-PBE0": -0.27, "r²SCAN": 0.02, "PBEsol": -0.01}, "axial_b_MHz": {"HSE06": 4.93, "DD-PBE0": 5.2, "r²SCAN": 4.07, "PBEsol": 3.13}, "principal_values_in_HSE06_MHz": [9.68, -5.43, -4.79], "axis_of_b_in_HSE06": "-0.22 0.97 0.07"}, {"nucleus": "¹⁷O", "count": 1, "role": "the one with the most spin in HSE06", "place_Å": "-0.72 2.05 0.51", "neighbours": "3 Al at 1.87 to 1.94 Å", "spin_on_each_atom": {"HSE06": 0.767, "DD-PBE0": 0.805, "r²SCAN": 0.667, "PBEsol": 0.537}, "spin_in_its_sphere_in_HSE06": {"s": 0.012, "p": 0.633}, "isotropic_a_MHz": {"HSE06": -48.1, "DD-PBE0": -54.1, "r²SCAN": -85.7, "PBEsol": -24.1}, "core's_part_of_a_in_HSE06_MHz": 101, "axial_b_MHz": {"HSE06": -120, "DD-PBE0": -125, "r²SCAN": -106, "PBEsol": -83.1}, "principal_values_in_HSE06_MHz": [-288, 72.1, 71.7], "axis_of_b_in_HSE06": "-0.37 0.93 0.00", "quadrupole_coupling_eQVzz/h_MHz": {"HSE06": -13.0, "DD-PBE0": -13.8, "r²SCAN": -10.9, "PBEsol": -7.93}, "η_in_HSE06": 0.22}, {"nucleus": "¹⁷O", "count": 1, "place_Å": "-0.63 4.34 0.49", "from_the_nearest_atom_with_the_most_spin_Å": 2.29, "neighbours": "4 Al at 1.86 to 2.08 Å", "spin_on_each_atom": {"HSE06": 0.145, "DD-PBE0": 0.131, "r²SCAN": 0.148, "PBEsol": 0.145}, "spin_in_its_sphere_in_HSE06": {"s": 0.005, "p": 0.127}, "isotropic_a_MHz": {"HSE06": -34.4, "DD-PBE0": -36.9, "r²SCAN": -37.5, "PBEsol": -22.6}, "core's_part_of_a_in_HSE06_MHz": 20.6, "axial_b_MHz": {"HSE06": -25.1, "DD-PBE0": -23.1, "r²SCAN": -25.3, "PBEsol": -23.6}, "principal_values_in_HSE06_MHz": [-84.7, -9.32, -9.12], "axis_of_b_in_HSE06": "0.06 0.99 -0.11", "quadrupole_coupling_eQVzz/h_MHz": {"HSE06": 3.48, "DD-PBE0": 3.36, "r²SCAN": 3.34, "PBEsol": 3.19}, "η_in_HSE06": 0.74}, {"nucleus": "²⁷Al", "count": 1, "place_Å": "0.14 3.14 1.86", "from_the_nearest_atom_with_the_most_spin_Å": 1.93, "neighbours": "6 O at 1.82 to 1.98 Å", "spin_on_each_atom": {"HSE06": -0.006, "DD-PBE0": -0.007, "r²SCAN": -0.005, "PBEsol": -0.003}, "spin_in_its_sphere_in_HSE06": {"s": -0.003, "p": -0.004, "d": -0.001}, "isotropic_a_MHz": {"HSE06": -23.4, "DD-PBE0": -24.0, "r²SCAN": -19.9, "PBEsol": -16.4}, "axial_b_MHz": {"HSE06": 1.13, "DD-PBE0": 1.21, "r²SCAN": 0.89, "PBEsol": 0.71}, "principal_values_in_HSE06_MHz": [-24.5, -24.4, -21.1], "axis_of_b_in_HSE06": "0.33 0.76 0.56", "quadrupole_coupling_eQVzz/h_MHz": {"HSE06": 3.15, "DD-PBE0": 3.16, "r²SCAN": 3.12, "PBEsol": 3.32}, "η_in_HSE06": 0.64}, {"nucleus": "²⁷Al", "count": 1, "place_Å": "-2.34 1.73 1.37", "from_the_nearest_atom_with_the_most_spin_Å": 1.87, "neighbours": "6 O at 1.84 to 1.99 Å", "spin_on_each_atom": {"HSE06": -0.004, "DD-PBE0": -0.004, "r²SCAN": -0.005, "PBEsol": -0.002}, "spin_in_its_sphere_in_HSE06": {"s": -0.002, "p": -0.004}, "isotropic_a_MHz": {"HSE06": -19.4, "DD-PBE0": -20.0, "r²SCAN": -18.5, "PBEsol": -15.0}, "axial_b_MHz": {"HSE06": 1.3, "DD-PBE0": 1.34, "r²SCAN": 1.02, "PBEsol": 0.89}, "principal_values_in_HSE06_MHz": [-20.8, -20.6, -16.8], "axis_of_b_in_HSE06": "0.87 0.24 -0.43", "quadrupole_coupling_eQVzz/h_MHz": {"HSE06": -1.94, "DD-PBE0": -2.02, "r²SCAN": -1.72, "PBEsol": -1.81}, "η_in_HSE06": 0.39}, {"nucleus": "²⁷Al", "count": 1, "place_Å": "0.17 3.03 -0.91", "from_the_nearest_atom_with_the_most_spin_Å": 1.94, "neighbours": "6 O at 1.75 to 2.08 Å", "spin_on_each_atom": {"HSE06": -0.006, "DD-PBE0": -0.006, "r²SCAN": -0.006, "PBEsol": -0.004}, "spin_in_its_sphere_in_HSE06": {"s": -0.002, "p": -0.003, "d": -0.001}, "isotropic_a_MHz": {"HSE06": -15.1, "DD-PBE0": -15.3, "r²SCAN": -14.1, "PBEsol": -13.3}, "axial_b_MHz": {"HSE06": 1.2, "DD-PBE0": 1.28, "r²SCAN": 0.93, "PBEsol": 0.77}, "principal_values_in_HSE06_MHz": [-16.3, -16.3, -12.7], "axis_of_b_in_HSE06": "-0.39 -0.54 0.74", "quadrupole_coupling_eQVzz/h_MHz": {"HSE06": -5.72, "DD-PBE0": -5.91, "r²SCAN": -5.17, "PBEsol": -4.79}, "η_in_HSE06": 0.4}, {"nucleus": "¹⁷O", "count": 1, "place_Å": "1.83 0.21 0.54", "from_the_nearest_atom_with_the_most_spin_Å": 3.14, "neighbours": "3 Al at 1.78 to 1.86 Å and 1 H at 2.04 Å", "spin_on_each_atom": {"HSE06": 0.016, "DD-PBE0": 0.011, "r²SCAN": 0.036, "PBEsol": 0.053}, "spin_in_its_sphere_in_HSE06": {"s": 0.001, "p": 0.014}, "isotropic_a_MHz": {"HSE06": -3.35, "DD-PBE0": -3.01, "r²SCAN": -6.81, "PBEsol": -5.28}, "core's_part_of_a_in_HSE06_MHz": 2.22, "axial_b_MHz": {"HSE06": -2.91, "DD-PBE0": -2.22, "r²SCAN": -6.05, "PBEsol": -8.2}, "principal_values_in_HSE06_MHz": [-9.16, -0.48, -0.41], "axis_of_b_in_HSE06": "0.95 -0.31 0.01", "quadrupole_coupling_eQVzz/h_MHz": {"HSE06": -1.8, "DD-PBE0": -1.85, "r²SCAN": -1.48, "PBEsol": -1.31}, "η_in_HSE06": 0.81}, {"nucleus": "²⁷Al", "count": 1, "place_Å": "0.12 5.87 1.34", "from_the_nearest_atom_with_the_most_spin_Å": 3.99, "neighbours": "6 O at 1.85 to 1.97 Å", "spin_on_each_atom": {"HSE06": 0.006, "DD-PBE0": 0.005, "r²SCAN": 0.006, "PBEsol": 0.006}, "spin_in_its_sphere_in_HSE06": {"s": 0.001, "p": 0.003, "d": 0.002}, "isotropic_a_MHz": {"HSE06": 4.13, "DD-PBE0": 4.72, "r²SCAN": 3.76, "PBEsol": 4.14}, "axial_b_MHz": {"HSE06": 1.93, "DD-PBE0": 1.78, "r²SCAN": 1.91, "PBEsol": 1.93}, "principal_values_in_HSE06_MHz": [7.98, 2.24, 2.17], "axis_of_b_in_HSE06": "0.39 0.79 0.48", "quadrupole_coupling_eQVzz/h_MHz": {"HSE06": 2.72, "DD-PBE0": 2.69, "r²SCAN": 2.49, "PBEsol": 2.34}, "η_in_HSE06": 0.63}], "agreement_between_methods": {"about": "Each is against HSE06. The overlap is 1 − Σ|s − s′|/Σ(|s| + |s′|) over all atoms, and is 1 where their spins are the same. The counts and the mean are over the shells above that have a principal value of 5 MHz or more in HSE06, and the mean is of the changes' sizes, in the principal value whose axis lies nearest to that of HSE06's largest.", "DD-PBE0": {"overlap_of_the_atoms'_spins": 0.96, "shells_with_the_same_sign_of_a": "8 of 8", "same_strongest_shell": true, "mean_change_in_the_largest_principal_value_percent": 5}, "r²SCAN": {"overlap_of_the_atoms'_spins": 0.9, "shells_with_the_same_sign_of_a": "7 of 8", "same_strongest_shell": true, "mean_change_in_the_largest_principal_value_percent": 20}, "PBEsol": {"overlap_of_the_atoms'_spins": 0.77, "shells_with_the_same_sign_of_a": "8 of 8", "same_strongest_shell": true, "mean_change_in_the_largest_principal_value_percent": 37}}, "host_crystal": {"space_group": "R-3c", "primitive_cell_Å": ["-4.7596 0.0000 0.0000", "2.3798 -4.1219 0.0000", "-2.3798 1.3740 4.3321"], "supercell_matrix": [[-2, -3, -1], [0, 2, -1], [3, 0, -1]], "nearest_image_Å": 12.7}, "run_times": ["a rough start in PBEsol or PBEsol+U, an HSE06 relaxation, and the couplings in HSE06 and then in the three other methods, in VASP (190 atoms): 4,473 s on 16 vCPUs (Intel Xeon)."]}